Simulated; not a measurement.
{"formula": "TiSi2", "space_group": "Cmcm", "property": "core-level binding energy in X-ray photoemission", "of": {"line": "Si 2p3/2"}, "method": {"name": "HSE06 without the valence electrons' spin–orbit coupling, with a core electron lifted to the Fermi level on one atom in a supercell of 54 atoms, and the valence electrons relaxed (ΔSCF)", "program": "dft", "known_error": "In our tests without moments, this calculation in HSE06 missed 25 measured lines of B to Ti by 0.45 eV on average, mostly on the low side."}, "notes": ["The sites of Si are numbered as the structure lists them, and a value without a site is the mean over its atoms.", "The energies are the calculation's own, with no measured line to set their scale. In the supercell, the DFT code's search for a lower state of the electrons was off. Satellites, vibrations and surfaces are left out."], "structure": {"cell": {"a": 3.526, "b": 13.509, "c": 3.567}, "sites": [["Ti", "4c", 0, 0.1032, 0.25], ["Si", "4c", 0, 0.4417, 0.25], ["Si", "4c", 0, 0.7503, 0.25]], "relaxed_in": "r²SCAN", "starting_structure": "a calculated one from the Materials Project"}, "values": {"binding_energy_from_the_fermi_level_eV": 99.52, "binding_energy_from_the_fermi_level_by_site_eV": {"Si1": 99.5, "Si2": 99.53}, "counted_from": "the Fermi level"}, "ground_state": {"method": "r²SCAN", "program": "dft", "energy_above_hull_meV_per_atom": 0, "magnetic_order": "none"}, "notes_on_the_results": {"notes": ["The same calculation in plain r²SCAN gives a mean of 101.11 eV. Part of that difference is the core's own, and alike in all of the element's crystals."]}, "run_times": {"this_property": ["HSE06 single point (6 atoms, 288 k-points): 42 s on 16 vCPUs (AMD EPYC).", "HSE06 ΔSCF core-level binding energy from a ground state and a spin-polarised core-hole run, 2 runs (54 atoms, 32 k-points): 17 to 31 min each on 32 vCPUs.", "r²SCAN single point (6 atoms, 288 k-points): 4 s on 4 vCPUs (AMD EPYC).", "r²SCAN ΔSCF core-level binding energy from a ground state and a spin-polarised core-hole run, 2 runs (54 atoms, 32 k-points): 92 s each on 16 vCPUs (AMD EPYC).", "Together these used 27 vCPU-hours."]}}